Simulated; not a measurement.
{"formula": "Cu2Au4Ga", "space_group": "I4/mmm", "property": "electric field gradients and quadrupole couplings", "method": {"name": "r²SCAN", "program": "dft", "known_error": "These runs use's own PAW data, which differ from the ground state's."}, "notes": ["The gradients are for atoms at rest. Vzz is the tensor's principal value of largest size. A coupling is the size of eQVzz/h, for the isotope's tabulated quadrupole moment Q (Stone, IAEA, INDC(NDS)-0833, 2021).", "Spin–orbit coupling is left out, which can move the gradients at and beside Au. In our tests it moved some heavy elements' by next to nothing, and Bi's in Bi₂Se₃ by over half."], "caution": "Some of these results are doubtful; see the notes after them.", "values": {"sites": {"Cu": {"Vzz_1e21_V_per_m2": -1.87, "asymmetry": 0.04, "isotope": "63Cu", "quadrupole_coupling_size_MHz": 9.95, "highest_NQR_line_MHz": 4.98}, "Au": {"Vzz_1e21_V_per_m2": 14.2, "asymmetry": 0.76, "Vzz_axis": "at 58° to its shortest bond (to Cu)", "isotope": "197Au", "quadrupole_coupling_size_MHz": 188, "highest_NQR_line_MHz": 103}, "Ga": {"Vzz_1e21_V_per_m2": -1.38, "asymmetry": 0.0, "isotope": "69Ga", "quadrupole_coupling_size_MHz": 5.7, "highest_NQR_line_MHz": 2.85}}}, "structure": {"cell": {"a": 5.834, "c": 6.781}, "sites": [["Cu", "4c", 0, 0.5, 0], ["Au", "8f", 0.25, 0.25, 0.25], ["Ga", "2a", 0, 0, 0]], "relaxed_in": "r²SCAN", "starting_structure": "a calculated one from the Alexandria database"}, "ground_state": {"method": "r²SCAN", "program": "dft", "energy_above_hull_meV_per_atom": 40, "magnetic_order": "none"}, "notes_on_the_results": {"notes": ["By Löwdin's projections in the DFT code, Au's d orbitals hold 9.72 electrons, and dxy + dx²−y² − (dxz + dyz)/2 − dz² is −0.07, with z along the axis of Vzz. These counts move charge from anions to cations, so they compare only between sites with like neighbours, and to about 0.03 electron. A positive imbalance makes Vzz more positive, but uneven p orbitals, which aren't counted, often outweigh it.", "The gradient at Au is less sure than the known error says. Those of linear gold(I) were 11 to 38% too small, and those of square-planar gold(III) up to 1.9 mm/s off, most of all where the measured one is near zero.", "At Cu and Ga, a coarser mesh of k-points may change the gradient by up to a quarter, or by 0.04 × 10²¹ V/m² where it is small."]}, "run_times": {"this_property": ["r²SCAN single point with electric field gradients (7 atoms, 15×15×15 k-mesh): 1.8 min on 4 vCPUs (Intel Xeon).", "r²SCAN single point with electric field gradients on a coarser k-mesh as a check (7 atoms, 12×12×12 k-mesh): 31 s on 4 vCPUs (Intel Xeon).", "r²SCAN single point (7 atoms, 9×9×9 k-mesh): 19 s on 4 vCPUs (AMD EPYC).", "Together these used 11 vCPU-minutes."]}}